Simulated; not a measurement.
{"formula": "Ti4TaRh3", "space_group": "P4/mmm", "property": "optical response and colour of a metal", "method": {"name": "r²SCAN", "program": "dft", "known_error": "In our tests on 21 metals, its reflectance near 633 nm missed the measured one by 4 percentage points in the median, but by 19 to 28 in copper, TiN and AuAl₂, and in an earlier test by 38 in VN."}, "notes": ["The spectrum is that of independent particles, without local fields or spin–orbit coupling. The free electrons' damping isn't calculated, but taken as 0.1 eV. The transitions between bands are smeared by 0.1 eV, and their lifetimes, which would smooth peaks and dips, are left out.", "A reflectance is a flat surface's at normal incidence, and the colour is that of its mirror reflection in daylight. They and ε are means over polarisations. The film is free-standing and has that mean ε, and the sunlight is AM1.5G. The sphere is far smaller than the wavelength, and a value for a range is a mean over photon energy. The dip is the lowest clear local minimum from 390 to 750 nm, and its place is only rough.", "The lowest plasmon is taken as the first energy at which ε₁ rises through zero with an ε₂ under 2, or under 5 if that zero is sharp. The strongest peak of energy loss can lie far higher. Over 8 eV ε₁ often grazes zero, so the plasmon can be many eV wide, and another zero could have counted. Its energy hasn't been tested against measurement."], "values": {"unscreened_plasma_energy_of_free_electrons_eV": 4.36, "least_unscreened_plasma_energy_over_polarisations_eV": 2.54, "polarisation_of_plasmon_and_onset": "across c", "lowest_plasmon_eV": 12.22, "interband_onset_eV": null, "reflectance_percent": {"450 nm": 48, "550 nm": 48, "633 nm": 50, "650 nm": 51}, "permittivity_at_633_nm": {"ε1": 1.3, "ε2": 17}, "dip_in_reflectance": {"wavelength_nm": 520, "reflectance_percent": 46}, "interband_ε2": {"0.5 eV": 76, "0.75 eV": 59, "1 eV": 43, "1.25 eV": 35, "1.5 eV": 23, "2 eV": 17, "3 eV": 18, "5 eV": 11}, "colour_CIELAB": {"L*": 75, "a*": 2, "b*": 1, "C*": 2}, "sunlight_absorbed_by_an_opaque_piece_percent": 40, "daylight_through_a_10_nm_film_percent": 26, "width_of_hyperbolic_range_eV": 0.0, "absorption_of_a_small_sphere_in_water_um2_per_um3": {"400 to 700 nm": 12, "700 to 1350 nm": 5.0}, "mean_interband_ε2_from_800_to_2500_nm": 45}, "structure": {"cell": {"a": 3.123, "c": 12.603}, "sites": [["Ti", "2g", 0, 0, 0.1365], ["Ti", "2g", 0, 0, 0.3797], ["Ta", "1c", 0.5, 0.5, 0], ["Rh", "1d", 0.5, 0.5, 0.5], ["Rh", "2h", 0.5, 0.5, 0.2627]], "relaxed_in": "r²SCAN", "starting_structure": "a calculated one from the Alexandria database"}, "ground_state": {"method": "r²SCAN", "program": "dft", "energy_above_hull_meV_per_atom": 42, "magnetic_order": "none"}, "notes_on_the_results": {"notes": ["The free electrons' plasma energy is 4.36 eV (5.0 across c and 2.5 along c). The plasmon is given for light polarised across c, where the crystal conducts best. That polarisation's ε₁ first rises through zero at 1.96 eV, but with an ε₂ of 15 that is too damped to count as a plasmon. The lowest zero that is sharp, or has little loss, is the plasmon at 12.22 eV.", "Up to 8 eV, the mean ε₂ of the transitions between bands has a local peak of 25 at 3.5 eV. For light polarised across c, the ε₂ of the transitions between bands is already over 1 at 0.3 eV, the lowest energy that is looked at, so no onset is given. A clear window, in which it stays under 1 just above the plasmon, is looked for only where the plasmon lies under 5 eV.", "At 633 nm, by axis, ε is −0.11 + 15i across c and 4.2 + 22i along c. Depending on the polarisation, it reflects 49% across c and 53% along c, a contrast of 3 points by the unrounded values.", "The absorption of a small sphere of it in water has no strong, clear peak between 0.5 and 5 eV, but rises to 46 μm² per μm³ by 5 eV. The sphere's plasmon needs ε₁ near −3.5 and a small ε₂.", "From 1.72 eV to 1.96 eV, ε₁ is negative for one polarisation and positive for another, and that is the widest of several such stretches. But to count as hyperbolic it has to be larger in size than ε₂ in both, and no such range is 0.05 eV wide. Within that stretch it comes nearest at 1.85 eV, where ε is −2.2 + 15i across c and 2.9 + 22i along c."]}, "run_times": {"this_property": ["r²SCAN single point with independent-particle optics (8 atoms, 484 k-points, 242-point k-mesh for the optics, 137 bands, k·p interpolation between the k-points): 70 s on 4 vCPUs (AMD EPYC)."]}}